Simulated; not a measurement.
{"formula": "LiCa2PuS4", "space_group": "P2/m", "property": "refractive index and optical absorption", "method": {"name": "r²SCAN by independent particles, moved to HSE06's gap, without excitons, local fields, phonons or spin–orbit coupling", "program": "dft", "known_error": "We have no test on magnets, and in our tests on 54 other crystals with direct gaps over 1.2 eV, it missed the refractive index measured below the gap by 3% on average."}, "notes": ["Spin–orbit coupling, which is left out, splits a partly filled f shell, and may change the gap and this spectrum markedly.", "The onsets share the error of HSE06's gap. We have no test on such magnets, and in our tests on four magnetic dioxides of actinides HSE06 missed the measured gap by 0.3 eV on average.", "The remaining notes are on the crystal's structure and ground state.", "A partly filled 5f shell has several states in r²SCAN, and a calculation can end in one that is up to 0.1 eV per atom above the lowest, with another gap and another ranking of the magnetic orders.", "r²SCAN puts the filled 5f levels of plutonium too high and the empty ones too low, so the real gap may be much wider than r²SCAN's.", "The ground state's two gaps alone don't show whether spin–orbit coupling has inverted the bands.", "With spin–orbit coupling a gap in r²SCAN is usually too narrow, unless the bands are inverted, so it needn't be nearer the real one than the gap without.", "r²SCAN can choose the wrong magnetic order, or give one to a crystal that really has none."], "caution": "Some of these results are doubtful; see the notes after them.", "values": {"refractive_index_at_long_wavelengths": 2.31, "electronic_permittivity": 5.33, "refractive_index_at_589_nm": 2.44, "refractive_index_at_589_nm_by_polarisation": {"at 44° from a": 2.37, "along b": 2.43, "at 25° from c": 2.52}, "birefringence_at_long_wavelengths": 0.142, "birefringence_at_589_nm": 0.147, "abbe_number": null, "onset_of_direct_absorption_at_1_per_μm_eV": 1.71, "onset_above_band_gap_eV": 0.1, "onset_of_direct_absorption_at_10_per_μm_eV": 3.41, "direct_absorption_at_589_nm_per_μm": 3.7, "efficiency_of_an_ideal_solar_cell_0.5_μm_thick_by_direct_absorption_percent": 25.8}, "structure": {"cell": {"a": 6.824, "b": 4.041, "c": 6.891, "beta": 108.73}, "sites": [["Li", "1a", 0, 0, 0], ["Ca", "1f", 0, 0.5, 0.5], ["Ca", "1g", 0.5, 0, 0.5], ["Pu", "1e", 0.5, 0.5, 0], ["S", "2m", 0.2495, 0, 0.7566], ["S", "2n", 0.2527, 0.5, 0.2485]], "relaxed_in": "r²SCAN", "starting_structure": "a calculated one from the Alexandria database"}, "ground_state": {"method": "r²SCAN", "program": "dft", "energy_above_hull_meV_per_atom": 35, "magnetic_order": "ferromagnetic", "kind_of_order_is_decided_in_this_method": false}, "notes_on_the_results": {"notes": ["Every transition is moved up by 0.88 eV, which makes the least direct gap 1.61 eV, as in HSE06. That is also its band gap.", "The transition across r²SCAN's least direct gap, at Γ, is weak: its Kane energy 2|p|²/m is 0.33 eV, as a mean over polarisations. The first transition at that point whose mean Kane energy is 1 eV or more lies 2.47 eV higher.", "Some polarisation reaches 1 per μm at 1.64 eV, and at 1.99 eV all of them do, a spread of 0.35 eV. The first polarisation lies along b and the last perpendicular to the bc plane, 90° apart.", "Up to 9 eV, the mean ε₂, smoothed by 0.1 eV, has peaks of 1.3 at 2.5 eV, 5.7 at 6.4 eV and 7.9 at 8.1 eV.", "Light of 589 nm lies above the direct gap, so the index there is the real part of a complex one, which we haven't tested and which can change fast with the wavelength. The mean index doesn't rise from 656 nm to 486, where it is 2.51 and 2.34, so it has no Abbe number.", "Sunlight (AM1.5G) offers 25.1 mA/cm² above the band gap of 1.61 eV, of which a film 500 nm thick on a mirror, with no reflection at its front, absorbs 21.4. With only the radiative loss of a perfect absorber with that gap, a film's efficiency would be 25.8%. That is as uncertain as the absorption near the edge.", "The shift exceeds the gap that it corrects, so the strength of the absorption near the edge is uncertain. Where that absorption is strong, the index is uncertain too, even at long wavelengths. In a magnet one shift for all transitions is crude, and those within an ion's own shell, which colour many such crystals, are missing. With Pu, spin–orbit coupling could lower the edge by anything from almost nothing to about 1.2 eV, and no value from this spectrum is corrected for that. If p, d or f levels of Pu form a band edge, spin–orbit coupling mixes them, which can brighten a weak or forbidden transition, though not one that parity forbids, and can shrink the spread between polarisations. r²SCAN misplaces the f levels of Pu, so the transitions from or to them are unreliable.", "The remaining notes are on the crystal's structure and ground state.", "The ground state's moments on plutonium are the spins alone, without the orbital moments that spin–orbit coupling brings. The real moments on plutonium, and their order, may be quite different, or they may vanish.", "The magnetic order is undecided, since the lowest states are too close to rank with confidence.", "The gap depends on the order: in r²SCAN and on the same k-points, another state, with opposed spins and no net moment, has a gap that is 0.12 eV wider."]}, "run_times": {"this_property": ["HSE06 single point with band energies, 2 runs (8 atoms, 45 k-points, bands at 9 k-points, spin-polarised): 1.8 to 7.3 min each on 16 vCPUs (AMD EPYC).", "PBEsol+U single point, 2 runs (8 atoms, 18 k-points, spin-polarised): 12 to 14 s each on 4 vCPUs (Intel Xeon).", "PBEsol+U search for the lowest filling of the orbitals (8 atoms, 18 k-points, spin-polarised, light settings): 83 s on 4 vCPUs (Intel Xeon).", "r²SCAN single point with independent-particle optics, 2 runs (8 atoms, 240 k-points, spin-polarised): 33 s (1 k-point for the optics, 35 empty bands) and 2.5 min (57 empty bands, k·p interpolation between the k-points) on 16 vCPUs (Intel Xeon).", "Together these used 3.4 vCPU-hours."]}}